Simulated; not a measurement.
{"formula": "Fr2LiCrF6", "space_group": "P-3m1", "property": "magnetic ground state among collinear orders", "method": {"name": "r²SCAN+U (U = 1 eV on Cr)", "program": "dft", "known_error": "On oxides and halides with a U in our tests, it told rightly whether a magnet has a net moment or is an antiferromagnet in 158 of 184, missed measured ordered moments by 0.3 μB on average, and gave an order to 10 of 11 that really have none."}, "notes": ["The moments are spins alone, and a site's is that within a sphere whose radius is about 0.4 of its atom's shortest bond.", "The values with spin–orbit coupling rest on a further run, with no atom moved and the spins started along c. All the others leave it out.", "Nearly all the compounds of Fr from which the hull is built are copies of like elements' compounds, so a missing competing phase is likelier than usual.", "In our tests on five chlorides and bromides, the gap in r²SCAN with a U was up to 1.5 eV too narrow. We have tested no fluoride, whose gap may be several eV too narrow."], "caution": "Some of these results are doubtful; see the notes after them.", "values": {"magnetic_order": "ferromagnetic", "kind_of_order_is_decided_in_this_method": false, "net_moment_μB_per_formula_unit": 3.0, "magnetisation_T": 0.2, "site_moments_μB": {"Cr": 2.4}, "with_spin_orbit": {"sizes_of_spin_moments_μB": {"Cr": 2.4}, "net_spin_moment_μB_per_formula_unit": 3.0}, "without_it_on_the_same_k_points": {"sizes_of_spin_moments_μB": {"Cr": 2.4}, "net_spin_moment_μB_per_formula_unit": 3.0}, "list_of_orders": [{"order": "spins opposed in all of the Cr–Cr pairs at 5.10 Å and 2/3 at 6.37 Å", "energy_meV_per_magnetic_atom": -0.1}, {"order": "spins opposed in none of the Cr–Cr pairs at 5.10 Å and 2/3 at 6.37 Å", "energy_meV_per_magnetic_atom": -0.1}, {"order": "spins opposed in all of the Cr–Cr pairs at 5.10 Å and none at 6.37 Å", "energy_meV_per_magnetic_atom": -0.1}, {"order": "parallel spins", "energy_meV_per_magnetic_atom": 0}]}, "structure": {"cell": {"a": 6.371, "c": 5.096}, "sites": [["Fr", "2d", "1/3", "2/3", 0.2302], ["Li", "1a", 0, 0, 0], ["Cr", "1b", 0, 0, 0.5], ["F", "6i", 0.1364, 0.8636, 0.7328]], "relaxed_in": "r²SCAN+U (U = 1 eV on Cr)", "starting_structure": "a guess, made by putting other elements into another crystal's structure, with its cell estimated from like compounds, by learned potentials and a fit to DFT's volumes"}, "ground_state": {"method": "r²SCAN+U", "program": "dft", "energy_above_hull_meV_per_atom": 0}, "notes_on_the_results": {"notes": ["By their coarse meshes of k-points, the list's energies can be several meV off.", "The lowest orders that were compared lie within 1 meV per magnetic atom of each other, so in this method the crystal would order only below about 10 K, if at all, unless other pairs of spins couple more strongly.", "The magnetic order is undecided, since the lowest states are too close to rank with confidence. One of them has opposed spins and no net moment, and the values are for another.", "No state is clearly lower than this one, of those found from five collinear starts. The list's distances and energies, per Cr, are from rougher runs with fewer k-points, on the structure relaxed from parallel spins. With the full k-points, and relaxed only where that promised a gain, the best other state lies 0.1 meV per Cr lower. That is so slight that parallel spins are shown by convention. The gap depends on the order: in r²SCAN+U and on the same k-points, another state, with opposed spins and no net moment, has a gap that is 0.06 eV wider. The list leaves out the state without moments, which lies at +3699."]}}